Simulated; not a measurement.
{"formula": "Ti2MoCo", "space_group": "Fm-3m", "property": "magnetic moments under pressure", "method": {"name": "r²SCAN, from cells of slightly less and more volume with the shape and atoms relaxed, at 0 K", "program": "dft", "known_error": "In our tests of r²SCAN on three strongly magnetic metals, the net moment's fall with pressure was within 12% of the measured one in two of them, but three times too small in YFe₂, and in 29 crystals whose d ln m/d ln V was 1 or more, another meta-GGA found no magnetic order in half, and typically differed by a factor of two in the rest."}, "notes": ["The remaining notes are on the crystal's structure and ground state.", "r²SCAN puts the magnetic metals Cr, Fe and Co too low in energy beside many of their compounds, so one that has been made can seem unstable, most of all where that element is among its competing phases."], "caution": "The crystal's structure or ground state is in some doubt; see the notes after the results.", "values": {"log_moment_slope_with_log_volume": 29.1, "hydrostatic_bulk_modulus_GPa": 169}, "structure": {"cell": {"a": 6.098}, "sites": [["Ti", "8c", 0.25, 0.25, 0.25], ["Mo", "4a", 0, 0, 0], ["Co", "4b", 0.5, 0.5, 0.5]], "relaxed_in": "r²SCAN", "starting_structure": "a calculated one from the Open Quantum Materials Database"}, "ground_state": {"method": "r²SCAN", "program": "dft", "energy_above_hull_meV_per_atom": 66, "magnetic_order": "ferromagnetic", "kind_of_order_is_decided_in_this_method": false}, "notes_on_the_results": {"notes": ["With 2% less and more volume (steps of 0.02 in ln V), and the shape and atoms relaxed, in the same magnetic order, the pressure changes by +3.65 and −3.12 GPa, which is a bulk modulus of 169 GPa.", "The integral of the spin density's size, which is 0.19 μB per atom, changes by −49.37% when squeezed and by +67.15% when stretched, so d ln m/d ln V is 29.13. The net moment changes by −0.074 and +0.095 μB per formula unit.", "The remaining notes are on the crystal's structure and ground state.", "The magnetic order is undecided, since the lowest states are too close to rank with confidence. DFT often gives a metal weak moments that the real one lacks, so this one's may not be real."]}, "run_times": {"this_property": ["r²SCAN relaxation in a fixed cell, 4 runs (4 atoms, 16×16×16 k-mesh, spin-polarised, 1 step): 5 to 9 s each on 16 vCPUs (AMD EPYC), summing to 30 s."]}}